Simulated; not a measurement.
{"formula": "CuInGa", "space_group": "P4/nmm", "property": "electric field gradients and quadrupole couplings", "method": {"name": "r²SCAN", "program": "dft", "known_error": "In our tests on 74 crystals, 83 quadrupole couplings of various elements lay typically 10% from the measured ones, and within 25% four times in five, though small ones can be far off."}, "notes": ["Spin–orbit coupling is left out, which can move the gradients at and beside In. In our tests it moved some heavy elements' by next to nothing, and Bi's in Bi₂Se₃ by over half."], "caution": "Some of these results are doubtful; see the notes after them.", "structure": {"origin_choice": 2, "cell": {"a": 4.295, "c": 5.969}, "sites": [["Cu", "2c", 0.25, 0.25, 0.2787], ["In", "2a", 0.75, 0.25, 0], ["Ga", "2b", 0.75, 0.25, 0.5]], "relaxed_in": "r²SCAN", "starting_structure": "a calculated one from the Open Quantum Materials Database"}, "values": {"sites": null}, "ground_state": {"method": "r²SCAN", "program": "dft", "energy_above_hull_meV_per_atom": 29, "magnetic_order": "none"}, "notes_on_the_results": {"notes": ["The gradients are for atoms at rest. Vzz is the tensor's principal value of largest size, in 10²¹ V/m², and η its asymmetry. C_Q is the size of eQVzz/h, for ⁶³Cu, which has spin 3/2 and Q = −220 mb (Stone, IAEA, INDC(NDS)-0833, 2021). None is given as a value, since a gradient at Cu didn't settle.", "The gradient at Cu didn't settle, since its Vzz of about +0.15 changes by 0.05 on a coarser mesh of k-points.", "Vzz at other sites: In −0.42, Ga +0.26. Vzz at In and Ga is unsure, since it changes much with the k-points.", "At another element's site that isn't called unsure, a coarser mesh of k-points may change the gradient by up to a quarter, or by 0.04 × 10²¹ V/m² where it is small."]}, "run_times": {"this_property": ["r²SCAN single point with electric field gradients (6 atoms, 3,528 k-points): 13 s on 16 vCPUs (AMD EPYC).", "r²SCAN single point with electric field gradients (6 atoms, 1,694 k-points): 19 s on 4 vCPUs (AMD EPYC).", "Together these used 4.7 vCPU-minutes."]}}